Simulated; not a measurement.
{"formula": "C20H14O2", "space_group": "P-1", "property": "point defect", "of": {"defect": "H vacancy", "site": ["H", "2i", 0.463, 0.8519, 0.2863]}, "method": {"name": "r²SCAN+rVV10 supercell at one k-point, searched from several starting structures in PBEsol, corrected for its size, and set against HSE06's band edges", "program": "VASP 6.6.1, with our DFT code for the band edges and the permittivity, and pydefect 0.10.1 for the correction"}, "notes": ["The remaining notes are on the crystal's structure and ground state.", "In a crystal of molecules, the gap in r²SCAN+rVV10 was typically 35 to 45% narrower than by G₀W₀ in our tests."], "caution": "Some of these results are doubtful; see the notes after them.", "values": {"host_band_gap_eV": 3.58, "stable_charges": [1, 0, -1], "transition_levels": [{"charges": "+1/0", "above_valence_band_eV": 0.95, "below_conduction_band_eV": 2.62}, {"charges": "0/-1", "above_valence_band_eV": 3.13, "below_conduction_band_eV": 0.44}], "formation_energy_with_fermi_level_at_valence_band_top_eV": {"+1": 0.91, "0": 1.86, "-1": 5.0}, "formation_energy_with_fermi_level_in_mid_gap_eV": 1.86, "growth_for_these_energies": {"chemical_potentials_from_elements_at_0_K_eV": {"H": -0.32}, "in_equilibrium_with": ["the phases into which the crystal would decompose, in its place", "elemental C", "solid CH₄ from the Materials Project"]}, "unpaired_electrons": {"+1": 0, "0": 1, "-1": 0}, "capture_of_a_carrier": {"charge_before": 1, "captures": "electron", "zero_phonon_line_eV": 2.62, "relaxation_energy_eV": 0.38, "mean_phonon_energy_meV": 88, "huang_rhys_factor": null, "classical_barrier_to_nonradiative_capture_eV": 3.34, "emission_peak_if_radiative_eV": 2.25, "emission_width_at_300_K_eV": 0.44}}, "structure": {"cell": {"a": 6.359, "b": 7.184, "c": 8.686, "alpha": 68.93, "beta": 82.37, "gamma": 63.92}, "sites": [["C", "2i", 0.0099, 0.1834, 0.1372], ["C", "2i", 0.0321, 0.2068, 0.2852], ["C", "2i", 0.1636, 0.213, 0.0104], ["C", "2i", 0.2087, 0.262, 0.3074], ["C", "2i", 0.2454, 0.2656, 0.4713], ["C", "2i", 0.3407, 0.2658, 0.0328], ["C", "2i", 0.3538, 0.589, 0.3617], ["C", "2i", 0.363, 0.2909, 0.1799], ["C", "2i", 0.3753, 0.3898, 0.4825], ["C", "2i", 0.4787, 0.6972, 0.3788], ["H", "2i", 0.0836, 0.8211, 0.6144], ["H", "2i", 0.1258, 0.862, 0.878], ["H", "2i", 0.1479, 0.1945, 0.8943], ["H", "2i", 0.2342, 0.6616, 0.2568], ["H", "2i", 0.4621, 0.2867, 0.9354], ["H", "2i", 0.463, 0.8519, 0.2863], ["H", "2i", 0.5051, 0.326, 0.1981], ["O", "2i", 0.1784, 0.1618, 0.5972]], "relaxed_in": "r²SCAN+rVV10", "starting_structure": "a measured one from the Crystallography Open Database"}, "ground_state": {"method": "r²SCAN+rVV10", "program": "our DFT code", "energy_above_hull_meV_per_atom": 198, "magnetic_order": "none"}, "notes_on_the_results": {"notes": ["Charges from +3 to −1 were calculated, in a supercell of 108 atoms whose images lie 9.9 Å apart. There, at one mean-value k-point, away from Γ, VASP relaxed eleven defect structures with PBEsol, and then, with r²SCAN+rVV10, the best at each charge that the defect held. A relaxation stops, often at its first step in the second functional, once it is predicted to gain under 4 meV more in the first or 8 meV in the second, and that gain is counted. One that runs out of steps may have up to 50 meV left. The size correction (after Kumagai and Oba) uses a static permittivity of 2.8 to 4.4 by axis. Of three sites it is on the one that is lowest at a charge of +1, by 1.41 and 1.71 eV in PBEsol. Its other charges were started only there, and on another site its levels may differ. Of the seven sites that H has, only three were calculated.", "Aligned by the mean electrostatic potential, HSE06's valence-band top lies 0.50 eV below r²SCAN+rVV10's, and its conduction-band bottom 0.40 eV above r²SCAN+rVV10's, whose gap is 2.68 eV with the supercell's settings. Unless it is said below, a deep level stays put while those edges move, so its depth changes by that edge's shift.", "At a charge of +1, one H atom nearby moves 1.5 Å, to lie between two empty sites, and then has 1 C at 1.09 Å, while 2 other H atoms move 0.8 to 1.0 Å, and two C have formed a bond of 1.58 Å. At a charge of 0, with one unpaired electron and 84% of the atoms' spin on five C and one O, one C atom nearby moves 1.3 Å towards the site, and then has 1 H at 1.11 Å, while 3 other C atoms move 0.7 to 0.9 Å. At a charge of −1, one C atom nearby moves 1.2 Å towards the site, and then has 1 H at 1.10 Å, while 4 other C atoms move 0.7 to 0.9 Å.", "By these energies the crystal can't form from H₂ and O₂ at 1000 K and 1 bar (−0.71 eV for H and −1.10 eV for O), so, of the growths that its competing phases allow, the one that needs the least of those gases is taken, whether or not it is the best. These energies put the crystal 198 meV per atom above its competing phases of other formulas, so it is taken as level with them, which narrows the chemical potentials' range or fixes them.", "At a charge of +1 the defect can capture an electron from the conduction-band bottom, which frees 2.62 eV. The atoms then move, by 3.5 amu^½ Å in mass-weighted distance, and give 0.38 eV to phonons, so the emission peaks at 2.25 eV. Of that relaxation, 0.07 eV is the correction for the cell's size, mostly for the ions' polarisation beyond it. The motion and its forces are only those within the cell. By the forces that set off that motion, the phonons' mean energy is 88 meV, and so the Huang–Rhys factor is 4.3. That makes the band 0.43 eV wide at half its height in the cold, and 0.44 eV at 300 K. The two states' parabolas cross 3.3 eV up, which is the classical barrier to capture without light. Any error in HSE06's gap passes into these energies. Stiff modes rule the phonons' mean energy, and far softer ones the atoms' motion, so that Huang–Rhys factor can't be trusted. In our tests in GaN, this method's emission peaks were 0.15 to 0.9 eV too low.", "No growth is in equilibrium with so unstable a crystal. Its own atoms' chemical potentials are on average 0.20 eV higher than those that are used, and one element's may be many times that, which would shift the formation energies, but not the levels.", "Only the nearest neighbours are listed, so longer bonds may be left out. HSE06 often makes so wide a gap too narrow, by a few tenths of an eV or, in the widest, by over 2 eV, so levels may lie further from one edge or both than is given, and one just inside the true gap may be missed. The edges' error also passes into the formation energies of charged states, and of those with a shallow or localised carrier.", "The remaining notes are on the crystal's structure and ground state.", "Its volume ends 9% smaller than in the measured structure from which it began. The calculation leaves out thermal and zero-point expansion."], "on_the_method": {"known_error": "This sort of defect wasn't checked systematically, but donors' levels deeper than 0.1 eV were 0.4 eV from measured ones on average, and anion vacancies' 0.6 eV; formation energies were 0.5 eV off for Schottky and Frenkel pairs, nearly all in halides, and a like calculation of neutral oxygen vacancies was 0.8 eV off."}}, "run_times": {"this_property": ["Our DFT code, r²SCAN single point, 2 runs (36 atoms): 6 s (32 k-points) and 9 s (120 k-points) on 16 vCPUs (AMD EPYC).", "Our DFT code, r²SCAN single point with band energies, 4 runs (36 atoms): from 8 s (32 k-points, bands at 38 k-points) to 12 s (32 k-points, bands at 118 k-points) on 16 vCPUs (AMD EPYC), summing to 37 s.", "Our DFT code, HSE06 single point with band energies (36 atoms, 32 k-points, bands at 1 k-point): 3.3 min on 16 vCPUs (AMD EPYC).", "Our DFT code, r²SCAN DFPT Γ-point phonons, permittivity and Born charges with their ground state (36 atoms, 60 k-points, further k-points of its own for the field's response): 89 s on 16 vCPUs (AMD EPYC).", "pydefect, finite-size charge corrections, 12 runs: 2 to 3 s each on 4 vCPUs, summing to 25 s.", "Its runs, timed or not, include those on the perfect crystal, and any on an element, but not those behind its hull of competing phases."]}}